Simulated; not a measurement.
{"formula": "AgGaO2", "space_group": "R-3m", "property": "self-trapping of a carrier as a small polaron", "of": {"carrier": "hole"}, "method": {"name": "r²SCAN supercell at one k-point, searched from several distortions in PBEsol, with the carrier's self-interaction avoided by taking its energy from an orbital of the distorted, neutral cell and its forces from a run with a twentieth of it", "program": "VASP 6.6.1, with our DFT code for the permittivities", "known_error": "In 34 cases in oxides and halides, of which only three were free holes, it agreed with measurement on whether a carrier traps itself."}, "notes": ["A starting distortion around a single atom was calculated for Ag and O, and for no other element.", "The remaining notes are on the crystal's structure and ground state.", "r²SCAN puts Cu's and Ag's filled d levels too high, so such a compound's gap is typically 0.8 to 1.5 eV too narrow, and can close."], "values": {"trapping_energy_eV": 0.0}, "structure": {"cell": {"a": 2.984, "c": 18.626}, "sites": [["Ag", "3a", 0, 0, 0], ["Ga", "3b", 0, 0, 0.5], ["O", "6c", 0, 0, 0.1128]], "relaxed_in": "r²SCAN", "starting_structure": "a calculated one from the Open Quantum Materials Database"}, "ground_state": {"method": "r²SCAN", "program": "our DFT code", "energy_above_hull_meV_per_atom": 0, "magnetic_order": "none"}, "notes_on_the_results": {"notes": ["The supercell has 72 atoms, and its images lie 9.7 Å apart. In that cell, at one mean-value k-point, away from Γ, VASP relaxed five starting distortions with PBEsol, in which none bound the hole, and then the likeliest of them with r²SCAN. In r²SCAN, at that k-point, the undistorted cell's highest filled orbital is 63% on Ag and 35% on O, counting only what lies within spheres about the atoms.", "No self-trapped hole was found. From the likeliest starting structure it spread too far to count as localised in both functionals, even when the forces that it exerts on the atoms were artificially increased. So the trapping energy is given as 0. A large polaron, wider than the cell, isn't ruled out."]}, "run_times": {"this_property": ["Our DFT code, r²SCAN single point (4 atoms, 256 k-points): 5 s on 4 vCPUs (AMD EPYC).", "Our DFT code, r²SCAN DFPT Γ-point phonons, permittivity and Born charges with their ground state (4 atoms, 432 k-points, further k-points of its own for the field's response): 28 s on 4 vCPUs (AMD EPYC)."]}}